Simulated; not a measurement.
{"formula": "C26H34N4", "space_group": "P-1", "property": "electric field gradients and quadrupole couplings", "method": {"name": "r²SCAN+rVV10", "program": "dft", "known_error": "In our tests on 74 crystals, 83 quadrupole couplings of various elements lay typically 10% from the measured ones, and within 25% four times in five, though small ones can be far off."}, "notes": ["The gradients are for atoms at rest. Vzz is the tensor's principal value of largest size. A coupling is the size of eQVzz/h, for the isotope's tabulated quadrupole moment Q (Stone, IAEA, INDC(NDS)-0833, 2021). A site's number counts its element's sites in the structure's order.", "Our tests had no ²H, and no ¹⁴N in a molecule. Where water or a CH₃, NH₃ or NH₄ group turns, a measured coupling is an average, and can be far smaller."], "caution": "The crystal's structure or ground state is in some doubt; see the notes after the results.", "values": {"sites": {"C1": {"Vzz_1e21_V_per_m2": 1.96, "asymmetry": 0.25}, "C2": {"Vzz_1e21_V_per_m2": 1.95, "asymmetry": 0.31}, "C3": {"Vzz_1e21_V_per_m2": 2.32, "asymmetry": 0.36}, "C4": {"Vzz_1e21_V_per_m2": 2.1, "asymmetry": 0.5}, "C5": {"Vzz_1e21_V_per_m2": 2.68, "asymmetry": 0.16}, "C6": {"Vzz_1e21_V_per_m2": 1.89, "asymmetry": 0.29}, "C7": {"Vzz_1e21_V_per_m2": 2.71, "asymmetry": 0.14}, "C8": {"Vzz_1e21_V_per_m2": 1.9, "asymmetry": 0.34}, "C9": {"Vzz_1e21_V_per_m2": 2.77, "asymmetry": 0.3}, "C10": {"Vzz_1e21_V_per_m2": 2.16, "asymmetry": 0.13}, "C11": {"Vzz_1e21_V_per_m2": 2.82, "asymmetry": 0.3}, "C12": {"Vzz_1e21_V_per_m2": 2.79, "asymmetry": 0.29}, "C13": {"Vzz_1e21_V_per_m2": 2.87, "asymmetry": 0.26}, "H1": {"Vzz_1e21_V_per_m2": 2.69, "asymmetry": 0.05, "isotope": "2H", "quadrupole_coupling_size_MHz": 0.186, "highest_NQR_line_MHz": 0.142}, "H2": {"Vzz_1e21_V_per_m2": 2.73, "asymmetry": 0.04, "isotope": "2H", "quadrupole_coupling_size_MHz": 0.189, "highest_NQR_line_MHz": 0.143}, "H3": {"Vzz_1e21_V_per_m2": 2.56, "asymmetry": 0.06, "isotope": "2H", "quadrupole_coupling_size_MHz": 0.177, "highest_NQR_line_MHz": 0.135}, "H4": {"Vzz_1e21_V_per_m2": 2.66, "asymmetry": 0.05, "isotope": "2H", "quadrupole_coupling_size_MHz": 0.184, "highest_NQR_line_MHz": 0.14}, "H5": {"Vzz_1e21_V_per_m2": 2.72, "asymmetry": 0.04, "isotope": "2H", "quadrupole_coupling_size_MHz": 0.188, "highest_NQR_line_MHz": 0.143}, "H6": {"Vzz_1e21_V_per_m2": 2.54, "asymmetry": 0.06, "isotope": "2H", "quadrupole_coupling_size_MHz": 0.175, "highest_NQR_line_MHz": 0.134}, "H7": {"Vzz_1e21_V_per_m2": 2.69, "asymmetry": 0.05, "isotope": "2H", "quadrupole_coupling_size_MHz": 0.186, "highest_NQR_line_MHz": 0.142}, "H8": {"Vzz_1e21_V_per_m2": 2.96, "asymmetry": 0.08, "isotope": "2H", "quadrupole_coupling_size_MHz": 0.204, "highest_NQR_line_MHz": 0.157}, "H9": {"Vzz_1e21_V_per_m2": 2.79, "asymmetry": 0.06, "isotope": "2H", "quadrupole_coupling_size_MHz": 0.193, "highest_NQR_line_MHz": 0.147}, "H10": {"Vzz_1e21_V_per_m2": 2.57, "asymmetry": 0.04, "isotope": "2H", "quadrupole_coupling_size_MHz": 0.178, "highest_NQR_line_MHz": 0.135}, "H11": {"Vzz_1e21_V_per_m2": 2.89, "asymmetry": 0.07, "isotope": "2H", "quadrupole_coupling_size_MHz": 0.2, "highest_NQR_line_MHz": 0.153}, "H12": {"Vzz_1e21_V_per_m2": 2.53, "asymmetry": 0.06, "isotope": "2H", "quadrupole_coupling_size_MHz": 0.175, "highest_NQR_line_MHz": 0.134}, "H13": {"Vzz_1e21_V_per_m2": 2.78, "asymmetry": 0.06, "isotope": "2H", "quadrupole_coupling_size_MHz": 0.192, "highest_NQR_line_MHz": 0.147}, "H14": {"Vzz_1e21_V_per_m2": 2.53, "asymmetry": 0.06, "isotope": "2H", "quadrupole_coupling_size_MHz": 0.175, "highest_NQR_line_MHz": 0.134}, "H15": {"Vzz_1e21_V_per_m2": 2.88, "asymmetry": 0.07, "isotope": "2H", "quadrupole_coupling_size_MHz": 0.199, "highest_NQR_line_MHz": 0.153}, "H16": {"Vzz_1e21_V_per_m2": 2.92, "asymmetry": 0.08, "isotope": "2H", "quadrupole_coupling_size_MHz": 0.202, "highest_NQR_line_MHz": 0.155}, "H17": {"Vzz_1e21_V_per_m2": 2.53, "asymmetry": 0.06, "isotope": "2H", "quadrupole_coupling_size_MHz": 0.175, "highest_NQR_line_MHz": 0.134}, "N1": {"Vzz_1e21_V_per_m2": -10.9, "asymmetry": 0.06, "Vzz_axis": "at 71° to its shortest bond (to C)", "isotope": "14N", "quadrupole_coupling_size_MHz": 5.4, "highest_NQR_line_MHz": 4.13}, "N2": {"Vzz_1e21_V_per_m2": -10.9, "asymmetry": 0.02, "Vzz_axis": "at 71° to its shortest bond (to C)", "isotope": "14N", "quadrupole_coupling_size_MHz": 5.37, "highest_NQR_line_MHz": 4.06}}}, "structure": {"cell": {"a": 5.193, "b": 8.115, "c": 12.139, "alpha": 79.33, "beta": 88.1, "gamma": 89.44}, "sites": [["C", "2i", 0.0079, 0.0906, 0.2235], ["C", "2i", 0.0444, 0.6134, 0.8101], ["C", "2i", 0.0632, 0.3779, 0.4319], ["C", "2i", 0.1285, 0.2437, 0.3646], ["C", "2i", 0.1428, 0.649, 0.4886], ["C", "2i", 0.1776, 0.9212, 0.8684], ["C", "2i", 0.2065, 0.5268, 0.4193], ["C", "2i", 0.2307, 0.6249, 0.9015], ["C", "2i", 0.2924, 0.798, 0.4734], ["C", "2i", 0.351, 0.7793, 0.0411], ["C", "2i", 0.4147, 0.5638, 0.3392], ["C", "2i", 0.4521, 0.2892, 0.6746], ["C", "2i", 0.4859, 0.8299, 0.3934], ["H", "2i", 0.0008, 0.0235, 0.7124], ["H", "2i", 0.091, 0.5053, 0.7712], ["H", "2i", 0.1518, 0.4057, 0.1517], ["H", "2i", 0.1269, 0.0282, 0.9082], ["H", "2i", 0.1245, 0.1216, 0.4205], ["H", "2i", 0.207, 0.1, 0.1875], ["H", "2i", 0.2201, 0.5104, 0.9653], ["H", "2i", 0.2519, 0.8869, 0.5279], ["H", "2i", 0.3358, 0.6673, 0.1063], ["H", "2i", 0.3272, 0.2574, 0.3299], ["H", "2i", 0.2964, 0.2643, 0.7373], ["H", "2i", 0.3741, 0.9432, 0.8307], ["H", "2i", 0.3059, 0.8883, 0.0793], ["H", "2i", 0.4298, 0.6345, 0.8653], ["H", "2i", 0.4088, 0.053, 0.6185], ["H", "2i", 0.4693, 0.4728, 0.2879], ["H", "2i", 0.4471, 0.2094, 0.9913], ["N", "2i", 0.0537, 0.7651, 0.7242], ["N", "2i", 0.1705, 0.7689, 0.9538]], "relaxed_in": "r²SCAN+rVV10", "starting_structure": "a measured one from the Crystallography Open Database"}, "ground_state": {"method": "r²SCAN+rVV10", "program": "dft", "energy_above_hull_meV_per_atom": 144, "magnetic_order": "none"}, "notes_on_the_results": {"notes": ["By Löwdin's projections, N1's p orbital along the axis of Vzz holds 1.68 electrons, and the two across it 1.12 each on average; N2's p orbital along the axis of Vzz holds 1.68 electrons, and the two across it 1.13 each on average. These counts move charge from anions to cations, so they compare only between sites with like neighbours, and to about 0.03 electron. In our tests such counts followed large changes of a gradient, but not always those of about 10%.", "The remaining notes are on the crystal's structure and ground state.", "Its volume ends 5% smaller than in the measured structure from which it began. The calculation leaves out thermal and zero-point expansion.", "In our tests on crystals of molecules, so narrow a gap in r²SCAN+rVV10 was typically 25 to 40% narrower than HSE06's, which may itself be too narrow."]}, "run_times": {"this_property": ["r²SCAN+rVV10 single point with electric field gradients (64 atoms, 84 k-points): 19 s on 16 vCPUs (AMD EPYC).", "r²SCAN+rVV10 single point (64 atoms, 84 k-points): 38 s on 16 vCPUs (AMD EPYC).", "Together these used 15 vCPU-minutes."]}}